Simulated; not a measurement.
{"formula": "BaAgIn2", "space_group": "R-3m", "property": "Bader charges", "method": {"name": "r²SCAN, with Bader's analysis of the density", "program": "our DFT code", "known_error": "In our tests on over 100 crystals, our DFT code's and VASP's mean charges of an element differed by 0.01 e in the median, and by about 0.3 e at most, in perchlorates, where our DFT code's match a calculation with all the electrons."}, "notes": ["A Bader charge is not an oxidation state: in a salt it's usually smaller, and in an alloy it also counts how the atoms share the space.", "Our own script averages the atoms' charges, and gives any maximum of the density on a bond between two like atoms of a non-metal or metalloid to those atoms.", "Electrons between the atoms, as in an electride, count as an atom's unless the density has a maximum there."], "structure": {"cell": {"a": 4.763, "c": 19.007}, "sites": [["Ba", "3a", 0, 0, 0], ["Ag", "3b", 0, 0, 0.5], ["In", "6c", 0, 0, 0.2089]], "relaxed_in": "r²SCAN", "starting_structure": "a calculated one from the Alexandria database"}, "values": {"mean_charges_e": {"Ba": 1.25, "Ag": -0.56, "In": -0.35}, "mean_basin_volumes_Å3": {"Ba": 31.9, "Ag": 27.0, "In": 32.8}}, "ground_state": {"method": "r²SCAN", "program": "our DFT code", "energy_above_hull_meV_per_atom": 87, "magnetic_order": "none"}, "notes_on_the_results": {"notes": ["The remaining notes are on the crystal's structure and ground state.", "Another structure of this formula, one from Alexandria in space group P2_1/m, lies 40 meV per atom below the crystal."]}, "run_times": {"this_property": ["Our DFT code, r²SCAN single point with Bader charges (4 atoms, 1,936 k-points): 44 s on 4 vCPUs (Intel Xeon)."]}}